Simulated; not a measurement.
{"formula": "UGeTe", "space_group": "I4/mmm", "property": "a calculation that gave no result", "of": {"calculation": "the Raman spectrum"}, "method": {"name": "the Raman spectrum, for the crystal as relaxed in r²SCAN", "program": "dft"}, "notes": ["The remaining notes are on the crystal's structure and ground state.", "A partly filled 5f shell has several states in r²SCAN, and a calculation can end in one that is up to 0.1 eV per atom above the lowest, with another gap and another ranking of the magnetic orders. In our tests, r²SCAN's volumes for metals with moments on uranium ran from 4% too small to 7% too large.", "DFT can miss strong correlation in the 5f bands of uranium, so the real states at the Fermi level may be quite different.", "r²SCAN can give a metal moments that are too large, or that the real one lacks, and can choose the wrong order."], "caution": "The crystal's structure or ground state is in some doubt; see the notes after the results.", "structure": {"cell": {"a": 4.114, "c": 18.142}, "sites": [["U", "4e", 0, 0, 0.1222], ["Ge", "4c", 0, 0.5, 0], ["Te", "4e", 0, 0, 0.3126]], "relaxed_in": "r²SCAN", "starting_structure": "a measured one from the Crystallography Open Database"}, "ground_state": {"method": "r²SCAN", "program": "dft", "energy_above_hull_meV_per_atom": 40, "magnetic_order": "antiferromagnetic"}, "notes_on_the_results": {"notes": ["The electrons, or their response, did not reach self-consistency.", "The remaining notes are on the crystal's structure and ground state.", "An estimate puts this formula's other structure higher. It rests on a stored DFT result in the DFT code's r²SCAN.", "The ground state's moments on uranium are the spins alone, without the orbital moments that spin–orbit coupling brings. The real moments on uranium, and their order, may be quite different, and in many such metals they vanish."]}, "run_times": {"this_calculation": ["r²SCAN finite-difference Γ-point phonons with their ground state, with its SCF unconverged, 2 runs (12 atoms, 288 k-points, spin-polarised): 16 to 42 min each on 16 vCPUs (Intel Xeon)."]}}